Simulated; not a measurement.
{"formula": "AgCuIn2S4", "space_group": "I-42m", "property": "point defect", "of": {"defect": "Mg on In's site"}, "method": {"name": "r²SCAN supercell at one k-point, searched from several starting structures in PBEsol, corrected for its size, and set against HSE06's band edges", "program": "VASP 6.6.1, with our DFT code for the band edges and the permittivity, and pydefect 0.10.1 for the correction", "known_error": "Twenty-four acceptors' levels were 0.26 eV from measured ones on average, and mostly too deep; formation energies were 0.5 eV off for Schottky and Frenkel pairs, nearly all in halides, and a like calculation of neutral oxygen vacancies was 0.8 eV off."}, "notes": ["Charges from +1 to −1 were calculated, in a supercell of 48 atoms whose images lie 10.6 Å apart. There, at one mean-value k-point, away from Γ, VASP relaxed eight defect structures with PBEsol, and then, with r²SCAN, the best at each charge that the defect held. A relaxation stops, often at its first step in the second functional, once it is predicted to gain under 4 meV more in the first or 8 meV in the second, and that gain is counted. One that runs out of steps may have up to 50 meV left. The size correction (after Kumagai and Oba) uses a static permittivity of 9.9 to 11.2 by axis, from our DFT code's perturbation theory with r²SCAN. That functional gives this crystal a direct gap of only 0.31 eV, so the permittivity is a rough one, from a coarse k-mesh that avoids the points of high symmetry.", "Only the nearest neighbours are listed, so longer bonds may be left out.", "The remaining notes are on the crystal's structure and ground state.", "r²SCAN puts Cu's and Ag's filled d levels too high, so such a compound's gap is typically 0.6 to 1.1 eV too narrow, and can close."], "structure": {"cell": {"a": 5.681, "c": 11.296}, "sites": [["Ag", "2a", 0, 0, 0], ["Cu", "2b", 0, 0, 0.5], ["In", "4d", 0, 0.5, 0.25], ["S", "8i", 0.2316, 0.2316, 0.3803]], "relaxed_in": "r²SCAN", "starting_structure": "a calculated one from the Alexandria database"}, "values": {"host_band_gap_eV": 1.08, "stable_charges": [0, -1], "transition_levels": [{"charges": "0/-1", "above_valence_band_eV": 0.08, "below_conduction_band_eV": 1.0, "kind": "shallow acceptor"}], "formation_energy_with_fermi_level_at_valence_band_top_eV": {"0": 0.92, "-1": 1.0}, "formation_energy_with_fermi_level_in_mid_gap_eV": 0.46, "growth_for_these_energies": {"favours_the_defect": "most", "chemical_potentials_from_elements_at_0_K_eV": {"Mg": -2.96, "In": -1.53}, "in_equilibrium_with": ["the phases into which the crystal would decompose, in its place", "solid CuInS₂ from the Materials Project", "solid MgS from the Materials Project", "solid Cu₂InS₃ from Alexandria"]}}, "ground_state": {"method": "r²SCAN", "program": "our DFT code", "energy_above_hull_meV_per_atom": 6, "magnetic_order": "none"}, "notes_on_the_results": {"notes": ["Aligned by the mean electrostatic potential, HSE06's valence-band top lies 0.63 eV below r²SCAN's, and its conduction-band bottom 0.13 eV above r²SCAN's, whose gap is 0.32 eV with the supercell's settings. Unless it is said below, a deep level stays put while those edges move, so its depth changes by that edge's shift.", "The level (0/−1) is shallow: no deeper state of its hole was found by a search that began in PBEsol, and a hydrogen-like model with a calculated band mass of 0.68 free-electron masses binds it by roughly 0.08 eV.", "At a charge of −1, it has 4 S at 2.44 Å, where In had 4 S at 2.49 Å.", "These energies put the crystal 6 meV per atom above its competing phases of other formulas, which is within the functional's error, so it is taken as level with them, which narrows the chemical potentials' range or fixes them.", "With the Fermi level less than 0.08 eV below the conduction-band bottom its energy is below zero, so it would form until it had pushed the Fermi level back."]}, "run_times": {"this_property": ["Our DFT code, r²SCAN single point (8 atoms, 75 k-points): 7 s on 4 vCPUs (AMD EPYC).", "Our DFT code, HSE06 single point (8 atoms, 75 k-points): 29 s on 16 vCPUs (AMD EPYC).", "Our DFT code, r²SCAN single point with band energies (8 atoms, 5×5×5 k-mesh, bands at 4 k-points): 8 s on 4 vCPUs (AMD EPYC).", "Our DFT code, r²SCAN DFPT permittivity and Born charges with their ground state (8 atoms, 75 k-points): 9.4 min on 4 vCPUs (AMD EPYC).", "Our DFT code, r²SCAN DFPT Γ-point phonons with their ground state (8 atoms, 75 k-points): 7.6 min on 16 vCPUs (AMD EPYC).", "pydefect, finite-size charge corrections, 7 runs: 2 to 4 s each on 4 vCPUs (AMD EPYC), summing to 20 s.", "Its runs, timed or not, include those on the perfect crystal, and any on an element, but not those behind its hull of competing phases."]}}